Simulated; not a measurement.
{"material": "NbIr on AlN(0001)", "family": "contacts to nitride semiconductors", "design": {"semiconductor": "AlN", "face": "(0001)", "contact": "NbIr"}, "name": "NbIr on AlN(0001)", "semiconductor": "AlN", "semiconductor_face": "(0001)", "contact": "NbIr", "contact_structure": "relaxed from COD 2310164", "contact_space_group": "P4/mmm", "spin": "none, so any magnetic order is left out", "terminating_element": null, "segregated_element": null, "method": "Periodic cells of alternating semiconductor and contact, each with two interfaces and its own orientation of the contact, which takes the strain. The learned potential PET-MAD chose each cell's endings and arrangement. Our DFT code then relaxed all but the semiconductor's middle in r²SCAN (PAW, 480 eV). A barrier joins r²SCAN's Fermi level to the bulk's HSE06 band edges through the electrostatic potential in that middle, with spin–orbit coupling in the valence edge. It is the named face's, and the interface energy is the mean of that face's and the opposite one's. The interface energy is against the bulk semiconductor and the strained contact, whose strain energy is the learned potential's, at the chemical potentials given, which are in the middle of any range that is left free, and against the pure element for any added atoms. That with no reservoir has each cell at the potentials that favour it least, of those that the two crystals allow. A relaxation has settled once its forces are under 0.12 eV/Å and the next step promises under 0.03 eV, or once they are under 0.35 eV/Å and two steps have gained under 0.03 eV.", "check_against_measurements": {"summary": "This method failed its comparison with measurements on such contacts. Against published electron barriers of 13 contacts on GaN and AlN, it was 1.16 eV off (root mean square), though studies of n-type and p-type layers differ by more than that among themselves. Within one study, the difference between two contacts was 1.00 eV off, which is worse than the 0.42 eV of predicting none. AlGaN₂, BN, most compounds and interface energies are unchecked. That comparison came before the search was made to favour stoichiometric faces, and a rerun of most of its cases was still worse than predicting none. The calculated gaps of GaN and AlN are 3.15 and 5.61 eV, against a measured 3.43 (Liu et al., MRS Proceedings) and 6.02 (Physical Review B 82, 075208, 2010). So these values are this method's, and aren't known to be a real contact's.", "properties": {}}, "notes": ["on this polar face the barrier is rough, as the potential's slope in the semiconductor's middle is followed in a straight line to the face", "every interface is clean and at 0 K; the search lets the outer 3 to 4 Å of each crystal mix, which for a reactive metal can take up most or all of the contact, as that may be only 11 Å thick", "the search is short and can miss the lowest arrangement, and the barriers have no image lowering or band bending", "the k-mesh is shifted to leave out the zone's centre, so states at a band's very edge aren't sampled; a negative barrier means that the Fermi level lies in the band, and its size is rough", "VASP supplied the band edges' small steps from the k-mesh to the true extrema, and the spin–orbit shift", "in choosing the cells, any more or less N than a stoichiometric face has was priced at whichever end of the semiconductor's range of chemical potentials favours it least", "the search could add or remove outer atoms, so the element that meets the contact needn't be the one that usually ends this face"], "caution": "Some of these results are doubtful; see the notes after them.", "electron_barrier_eV": 2.9, "hole_barrier_eV": 2.7, "hse06_band_gap_eV": 5.61, "interface_energy_J_per_m2": 2.15, "interface_energy_with_no_reservoir_J_per_m2": 2.19, "values_are": "means over the cells", "cells_without_a_result": 0, "barrier_standard_error_eV": 0.26, "barrier_standard_error_is": "from these cells' scatter", "chemical_potentials_against_the_elements_eV": {"Al": -1.63, "N": -1.63, "Nb": -0.59, "Ir": -0.59}, "cells": [{"contact_face": "(101)", "contact_strains_percent": [-3.2, -6.0], "area_angstrom2": 25.1, "formula": "Al27Ir12N27Nb12", "electron_barrier_eV": 2.42, "hole_barrier_eV": 3.19, "interface_energy_J_per_m2": 2.0, "rough_electron_barrier_at_the_opposite_face_eV": 2.9, "k_mesh": [6, 6, 1], "largest_force_eV_per_angstrom": 0.16, "relaxation_settled": true, "thickest_mixed_layer_angstrom": 0.0, "contact_atoms": 24, "contact_atoms_over_3.6_angstrom_from_the_semiconductors": 16, "structure_from_the_learned_potential": {"lattice_angstrom": [[0.0, 5.38, 0.0], [-4.659, -2.69, 0.0], [-1.787, -2.907, 37.581]], "species": ["Nb", "Nb", "Ir", "Ir", "Ir", "Ir", "Nb", "Nb", "N", "N", "N", "Al", "Al", "Al", "N", "N", "N", "Al", "Al", "Al", "N", "N", "N", "Al", "Al", "Al", "N", "N", "N", "Al", "Al", "Al", "N", "N", "N", "Al", "Al", "Al", "N", "N", "N", "Al", "Al", "Al", "N", "N", "N", "Al", "Al", "Al", "N", "N", "N", "Al", "Al", "Al", "N", "N", "N", "Al", "Al", "Al", "Ir", "Nb", "Nb", "Ir", "Ir", "Ir", "Nb", "Nb", "Nb", "Nb", "Ir", "Ir", "Nb", "Nb", "Ir", "Ir"], "cartesian_positions_angstrom": [[-1.87, 1.619, -15.195], [-4.21, 0.292, -15.199], [-1.816, 4.348, -14.63], [-4.109, 3.028, -14.539], [-0.682, 2.368, -12.851], [-2.965, 0.934, -12.862], [-0.582, -0.304, -12.279], [-2.911, 3.703, -12.001], [-3.066, -0.088, -10.279], [-1.607, 2.76, -10.287], [-4.643, -2.683, -10.264], [-0.048, 1.836, -9.718], [-3.092, 1.725, -9.72], [-1.538, 4.485, -9.551], [-3.104, 1.779, -7.811], [-0.01, 1.799, -7.81], [-1.543, -0.894, -7.715], [-4.638, -2.68, -7.17], [-1.557, 2.673, -7.163], [-3.121, 0.002, -7.165], [-3.113, 0.001, -5.28], [0.009, 0.004, -5.282], [-1.555, 2.683, -5.278], [-0.001, 1.792, -4.669], [-1.552, 4.484, -4.682], [-3.106, 1.791, -4.668], [0.0, 1.793, -2.781], [-1.553, 4.483, -2.781], [-3.106, 1.793, -2.781], [-3.106, 0.0, -2.193], [0.0, 0.0, -2.193], [-1.553, 2.69, -2.193], [-3.106, 0.0, -0.294], [0.0, 0.0, -0.294], [-1.553, 2.69, -0.294], [0.0, 1.793, 0.294], [-1.553, 4.483, 0.294], [-3.106, 1.793, 0.294], [0.0, 1.793, 2.193], [-1.553, 4.483, 2.193], [-3.106, 1.793, 2.193], [-3.106, 0.0, 2.781], [0.0, 0.0, 2.781], [-1.553, 2.69, 2.781], [-3.105, -0.0, 4.686], [-0.002, 0.004, 4.686], [-1.554, 2.692, 4.701], [0.006, 1.793, 5.263], [-1.552, 4.492, 5.265], [-3.115, 1.791, 5.254], [-1.549, -0.882, 7.19], [-4.647, -0.9, 7.184], [-3.124, 1.785, 7.165], [-1.568, 2.681, 7.692], [-4.648, -2.685, 7.761], [-3.104, 0.01, 7.759], [-1.58, 2.672, 9.567], [0.01, 0.019, 9.731], [-3.089, 0.002, 9.72], [-0.039, 1.875, 10.193], [-1.513, 4.415, 10.164], [-3.061, 1.815, 10.409], [-0.605, 3.182, 12.887], [-2.946, -0.745, 12.552], [-0.518, 0.426, 12.534], [-2.876, 1.872, 12.962], [-4.069, -1.504, 14.84], [-1.729, -0.174, 14.839], [-4.061, 1.181, 15.384], [-1.726, 2.529, 15.445], [-0.614, 0.456, 17.361], [-2.966, -0.851, 17.358], [-0.61, 3.174, 17.945], [-2.931, 1.835, 17.955], [-4.07, 1.172, 20.394], [-1.745, 2.514, 20.441], [-4.132, -1.542, 19.785], [-1.794, -0.213, 19.783]]}, "structure_relaxed_in_r2scan": {"lattice_angstrom": [[0.0, 5.38, 0.0], [-4.659, -2.69, 0.0], [-1.833, -3.215, 37.742]], "species": ["Nb", "Nb", "Ir", "Ir", "Ir", "Ir", "Nb", "Nb", "N", "N", "N", "Al", "Al", "Al", "N", "N", "N", "Al", "Al", "Al", "N", "N", "N", "Al", "Al", "Al", "N", "N", "N", "Al", "Al", "Al", "N", "N", "N", "Al", "Al", "Al", "N", "N", "N", "Al", "Al", "Al", "N", "N", "N", "Al", "Al", "Al", "N", "N", "N", "Al", "Al", "Al", "N", "N", "N", "Al", "Al", "Al", "Ir", "Nb", "Nb", "Ir", "Ir", "Ir", "Nb", "Nb", "Nb", "Nb", "Ir", "Ir", "Nb", "Nb", "Ir", "Ir"], "cartesian_positions_angstrom": [[-1.748, 1.676, -15.297], [-4.09, 0.351, -15.311], [-1.62, 4.451, -14.665], [-3.911, 3.137, -14.604], [-0.518, 2.484, -12.936], [-2.773, 1.008, -12.947], [-0.412, -0.228, -12.326], [-2.757, 3.793, -11.979], [-3.059, -0.082, -10.226], [-1.601, 2.77, -10.228], [-4.637, -2.676, -10.251], [-0.036, 1.842, -9.71], [-3.083, 1.737, -9.711], [-1.512, 4.505, -9.548], [-3.107, 1.784, -7.779], [-0.008, 1.797, -7.779], [-1.537, -0.889, -7.689], [-4.637, -2.677, -7.164], [-1.557, 2.677, -7.172], [-3.118, 0.003, -7.172], [-3.111, 0.001, -5.267], [0.009, 0.005, -5.264], [-1.554, 2.685, -5.267], [0.0, 1.794, -4.678], [-1.551, 4.484, -4.692], [-3.105, 1.792, -4.678], [0.0, 1.793, -2.781], [-1.553, 4.483, -2.781], [-3.106, 1.793, -2.781], [-3.106, 0.0, -2.193], [0.0, 0.0, -2.193], [-1.553, 2.69, -2.193], [-3.106, 0.0, -0.294], [0.0, 0.0, -0.294], [-1.553, 2.69, -0.294], [0.0, 1.793, 0.294], [-1.553, 4.483, 0.294], [-3.106, 1.793, 0.294], [0.0, 1.793, 2.193], [-1.553, 4.483, 2.193], [-3.106, 1.793, 2.193], [-3.106, 0.0, 2.781], [0.0, 0.0, 2.781], [-1.553, 2.69, 2.781], [-3.108, -0.0, 4.685], [-0.006, -0.001, 4.676], [-1.552, 2.692, 4.686], [-0.001, 1.787, 5.272], [-1.553, 4.487, 5.279], [-3.113, 1.798, 5.263], [-1.55, -0.889, 7.189], [-4.661, -0.908, 7.172], [-3.121, 1.8, 7.155], [-1.564, 2.677, 7.743], [-4.65, -2.69, 7.798], [-3.119, 0.016, 7.75], [-1.558, 2.67, 9.618], [0.012, 0.003, 9.751], [-3.119, 0.038, 9.638], [0.002, 1.859, 10.26], [-1.581, 4.454, 10.169], [-3.043, 1.788, 10.419], [-0.484, 2.924, 13.194], [-2.827, -0.953, 12.68], [-0.389, 0.162, 12.545], [-2.75, 1.655, 13.003], [-3.961, -1.742, 14.964], [-1.607, -0.409, 14.96], [-3.869, 0.994, 15.465], [-1.528, 2.338, 15.711], [-0.804, 0.006, 17.494], [-3.195, -1.246, 17.447], [-0.749, 2.79, 18.159], [-3.08, 1.452, 18.1], [-4.2, 0.819, 20.592], [-1.859, 2.141, 20.623], [-4.306, -1.965, 19.902], [-2.002, -0.601, 19.91]]}}, {"contact_face": "(100)", "contact_strains_percent": [-6.0, -6.4], "area_angstrom2": 58.5, "formula": "Al63Ir30N63Nb30", "electron_barrier_eV": 3.0, "hole_barrier_eV": 2.61, "interface_energy_J_per_m2": 1.71, "rough_electron_barrier_at_the_opposite_face_eV": 1.95, "k_mesh": [6, 4, 1], "largest_force_eV_per_angstrom": 0.097, "relaxation_settled": true, "thickest_mixed_layer_angstrom": 0.0, "contact_atoms": 60, "contact_atoms_over_3.6_angstrom_from_the_semiconductors": 45, "structure_from_the_learned_potential": {"lattice_angstrom": [[0.0, 5.38, 0.0], [-10.871, -2.69, 0.0], [-3.239, 1.442, 39.002]], "species": ["Nb", "Nb", "Nb", "Nb", "Nb", "Nb", "Ir", "Ir", "Ir", "Ir", "Ir", "Ir", "Nb", "Nb", "Nb", "Nb", "Nb", "Nb", "N", "N", "N", "N", "N", "N", "N", "Al", "Al", "Al", "Al", "Al", "Al", "Al", "N", "N", "N", "N", "N", "N", "N", "Al", "Al", "Al", "Al", "Al", "Al", "Al", "N", "N", "N", "N", "N", "N", "N", "Al", "Al", "Al", "Al", "Al", "Al", "Al", "N", "N", "N", "N", "N", "N", "N", "Al", "Al", "Al", "Al", "Al", "Al", "Al", "N", "N", "N", "N", "N", "N", "N", "Al", "Al", "Al", "Al", "Al", "Al", "Al", "N", "N", "N", "N", "N", "N", "N", "Al", "Al", "Al", "Al", "Al", "Al", "Al", "N", "N", "N", "N", "N", "N", "N", "Al", "Al", "Al", "Al", "Al", "Al", "Al", "N", "N", "N", "N", "N", "N", "N", "Al", "Al", "Al", "Al", "Al", "Al", "Al", "N", "N", "N", "N", "N", "N", "N", "Al", "Al", "Al", "Al", "Al", "Al", "Al", "Ir", "Ir", "Ir", "Ir", "Ir", "Ir", "Nb", "Nb", "Nb", "Nb", "Nb", "Nb", "Ir", "Ir", "Ir", "Ir", "Ir", "Ir", "Nb", "Nb", "Nb", "Nb", "Nb", "Nb", "Ir", "Ir", "Ir", "Ir", "Ir", "Ir", "Nb", "Nb", "Nb", "Nb", "Nb", "Nb", "Ir", "Ir", "Ir", "Ir", "Ir", "Ir"], "cartesian_positions_angstrom": [[-9.755, 0.242, -15.705], [-1.964, 2.892, -15.332], [-5.865, 0.221, -15.494], [-1.937, 0.202, -15.323], [-5.871, 2.909, -15.425], [-9.769, 2.934, -15.741], [-0.132, 4.294, -13.608], [-7.882, 1.612, -14.034], [-3.984, 4.251, -13.834], [-3.977, 1.554, -13.852], [-0.131, 1.568, -13.595], [-7.868, -1.116, -14.025], [-2.024, 2.918, -12.332], [-6.031, 0.202, -12.522], [-9.247, 0.248, -12.25], [-5.707, 2.879, -12.36], [-2.287, 0.223, -12.31], [-9.191, 2.922, -12.021], [-10.776, 2.686, -10.244], [-7.82, 2.68, -10.31], [-3.035, 0.018, -10.313], [-4.743, 2.707, -10.365], [-1.585, 2.699, -10.274], [-6.208, -0.003, -10.362], [-9.317, -0.027, -10.178], [-0.028, 1.768, -9.66], [-7.733, -0.914, -9.659], [-3.17, 1.811, -9.7], [-4.627, -0.887, -9.748], [-6.256, 1.776, -9.681], [-1.478, 4.496, -9.656], [-9.324, 1.75, -9.526], [-3.127, 1.802, -7.818], [-4.652, -0.891, -7.845], [-0.013, 1.795, -7.77], [-7.748, -0.907, -7.782], [-6.221, 1.787, -7.806], [-1.544, 4.487, -7.783], [-9.306, 1.781, -7.694], [-6.197, -0.004, -7.177], [-1.567, 2.692, -7.173], [-4.668, 2.7, -7.191], [-3.109, 0.006, -7.192], [-9.317, -0.026, -7.143], [-7.75, 2.688, -7.138], [-0.006, 0.006, -7.142], [-9.316, -0.012, -5.267], [-6.206, 0.0, -5.292], [-7.756, 2.689, -5.266], [-3.11, 0.002, -5.3], [-4.662, 2.694, -5.301], [-0.004, -0.001, -5.266], [-1.561, 2.689, -5.287], [-0.006, 1.792, -4.666], [-7.759, -0.897, -4.665], [-9.318, 1.79, -4.67], [-4.656, -0.896, -4.675], [-6.206, 1.792, -4.67], [-1.559, 4.483, -4.673], [-3.111, 1.794, -4.677], [0.0, 1.793, -2.781], [-7.765, -0.897, -2.781], [-9.318, 1.793, -2.781], [-4.659, -0.897, -2.781], [-6.212, 1.793, -2.781], [-1.553, 4.483, -2.781], [-3.106, 1.793, -2.781], [-9.318, 0.0, -2.193], [-6.212, 0.0, -2.193], [-7.765, 2.69, -2.193], [-3.106, 0.0, -2.193], [-4.659, 2.69, -2.193], [0.0, 0.0, -2.193], [-1.553, 2.69, -2.193], [-9.318, 0.0, -0.294], [-6.212, 0.0, -0.294], [-7.765, 2.69, -0.294], [-3.106, 0.0, -0.294], [-4.659, 2.69, -0.294], [0.0, 0.0, -0.294], [-1.553, 2.69, -0.294], [0.0, 1.793, 0.294], [-7.765, -0.897, 0.294], [-9.318, 1.793, 0.294], [-4.659, -0.897, 0.294], [-6.212, 1.793, 0.294], [-1.553, 4.483, 0.294], [-3.106, 1.793, 0.294], [0.0, 1.793, 2.193], [-7.765, -0.897, 2.193], [-9.318, 1.793, 2.193], [-4.659, -0.897, 2.193], [-6.212, 1.793, 2.193], [-1.553, 4.483, 2.193], [-3.106, 1.793, 2.193], [-9.318, 0.0, 2.781], [-6.212, 0.0, 2.781], [-7.765, 2.69, 2.781], [-3.106, 0.0, 2.781], [-4.659, 2.69, 2.781], [0.0, 0.0, 2.781], [-1.553, 2.69, 2.781], [-9.32, 0.003, 4.693], [-6.215, -0.001, 4.692], [-7.771, 2.69, 4.68], [-3.102, -0.003, 4.69], [-4.663, 2.69, 4.684], [0.006, 0.003, 4.689], [-1.547, 2.688, 4.691], [0.007, 1.79, 5.277], [-7.773, -0.902, 5.269], [-9.315, 1.795, 5.277], [-4.66, -0.897, 5.26], [-6.224, 1.798, 5.256], [-1.54, 4.484, 5.258], [-3.107, 1.796, 5.247], [-3.111, 1.798, 7.153], [-6.231, 1.806, 7.163], [0.006, 1.787, 7.205], [-9.313, 1.796, 7.199], [-7.777, -0.906, 7.178], [-1.529, 4.486, 7.173], [-4.656, -0.897, 7.181], [-4.673, 2.674, 7.713], [-1.56, 2.69, 7.721], [-7.77, 2.694, 7.798], [-3.085, 0.006, 7.7], [-6.232, 0.013, 7.706], [-10.854, 2.684, 7.777], [-9.308, 0.008, 7.775], [-4.689, 2.654, 9.639], [-1.591, 2.673, 9.631], [-7.785, 2.69, 9.742], [-10.833, 2.669, 9.753], [-3.06, -0.01, 9.609], [-6.223, 0.008, 9.594], [-9.307, 0.004, 9.691], [-4.666, -0.882, 10.054], [-1.561, 4.436, 10.28], [-7.739, -0.866, 10.325], [-9.28, 1.736, 10.477], [-0.004, 1.821, 10.212], [-6.251, 1.734, 10.384], [-3.107, 1.756, 10.267], [-4.386, 0.275, 12.282], [-4.497, 2.943, 12.088], [-0.5, 0.296, 12.32], [-0.484, 3.004, 12.409], [-7.486, 0.343, 12.59], [-7.398, 3.007, 12.555], [-2.508, 1.658, 13.594], [-5.64, 1.648, 14.186], [-9.444, -1.027, 13.774], [-9.476, 1.654, 13.747], [-5.67, -1.052, 14.166], [-2.56, 4.326, 13.596], [-7.703, 2.994, 15.499], [-3.677, 0.306, 15.739], [-0.637, 0.305, 15.174], [-7.694, 0.308, 15.544], [-0.66, 2.996, 15.272], [-3.676, 2.997, 15.766], [-1.819, 4.342, 17.325], [-5.739, -1.033, 17.097], [-9.702, -1.028, 16.873], [-1.822, 1.647, 17.322], [-5.736, 1.657, 17.113], [-9.699, 1.662, 16.877], [0.062, 3.003, 19.002], [-3.856, 3.0, 18.711], [-7.806, 3.002, 18.417], [0.059, 0.314, 19.006], [-3.861, 0.307, 18.707], [-7.808, 0.31, 18.443], [-1.969, 4.348, 20.325], [-5.92, -1.031, 20.057], [-8.936, -1.031, 20.551], [-1.976, 1.659, 20.308], [-5.924, 1.659, 20.067], [-8.939, 1.66, 20.539], [-0.1, 3.005, 21.97], [-4.026, 3.003, 21.621], [-7.07, 3.002, 22.192], [-0.102, 0.323, 21.972], [-4.026, 0.312, 21.619], [-7.071, 0.309, 22.195]]}, "structure_relaxed_in_r2scan": {"lattice_angstrom": [[0.0, 5.38, 0.0], [-10.871, -2.69, 0.0], [-3.098, 1.428, 39.001]], "species": ["Nb", "Nb", "Nb", "Nb", "Nb", "Nb", "Ir", "Ir", "Ir", "Ir", "Ir", "Ir", "Nb", "Nb", "Nb", "Nb", "Nb", "Nb", "N", "N", "N", "N", "N", "N", "N", "Al", "Al", "Al", "Al", "Al", "Al", "Al", "N", "N", "N", "N", "N", "N", "N", "Al", "Al", "Al", "Al", "Al", "Al", "Al", "N", "N", "N", "N", "N", "N", "N", "Al", "Al", "Al", "Al", "Al", "Al", "Al", "N", "N", "N", "N", "N", "N", "N", "Al", "Al", "Al", "Al", "Al", "Al", "Al", "N", "N", "N", "N", "N", "N", "N", "Al", "Al", "Al", "Al", "Al", "Al", "Al", "N", "N", "N", "N", "N", "N", "N", "Al", "Al", "Al", "Al", "Al", "Al", "Al", "N", "N", "N", "N", "N", "N", "N", "Al", "Al", "Al", "Al", "Al", "Al", "Al", "N", "N", "N", "N", "N", "N", "N", "Al", "Al", "Al", "Al", "Al", "Al", "Al", "N", "N", "N", "N", "N", "N", "N", "Al", "Al", "Al", "Al", "Al", "Al", "Al", "Ir", "Ir", "Ir", "Ir", "Ir", "Ir", "Nb", "Nb", "Nb", "Nb", "Nb", "Nb", "Ir", "Ir", "Ir", "Ir", "Ir", "Ir", "Nb", "Nb", "Nb", "Nb", "Nb", "Nb", "Ir", "Ir", "Ir", "Ir", "Ir", "Ir", "Nb", "Nb", "Nb", "Nb", "Nb", "Nb", "Ir", "Ir", "Ir", "Ir", "Ir", "Ir"], "cartesian_positions_angstrom": [[-9.842, 0.236, -15.684], [-2.031, 2.939, -15.295], [-5.935, 0.248, -15.479], [-1.92, 0.25, -15.36], [-5.913, 2.931, -15.416], [-9.813, 2.927, -15.854], [-0.151, 4.3, -13.614], [-7.96, 1.62, -14.029], [-4.046, 4.256, -13.787], [-4.015, 1.574, -13.806], [-0.155, 1.547, -13.603], [-7.936, -1.114, -14.014], [-1.929, 2.871, -12.303], [-6.132, 0.188, -12.525], [-9.295, 0.253, -12.241], [-5.745, 2.868, -12.311], [-2.421, 0.176, -12.333], [-9.297, 2.92, -11.971], [-10.754, 2.686, -10.181], [-7.813, 2.678, -10.28], [-3.03, 0.023, -10.291], [-4.766, 2.703, -10.332], [-1.59, 2.708, -10.245], [-6.213, -0.003, -10.35], [-9.304, -0.026, -10.15], [-0.019, 1.775, -9.654], [-7.731, -0.925, -9.662], [-3.182, 1.816, -9.706], [-4.63, -0.881, -9.761], [-6.266, 1.768, -9.669], [-1.472, 4.509, -9.656], [-9.296, 1.738, -9.515], [-3.126, 1.805, -7.802], [-4.652, -0.888, -7.83], [-0.011, 1.799, -7.747], [-7.745, -0.909, -7.759], [-6.22, 1.783, -7.778], [-1.543, 4.49, -7.764], [-9.3, 1.781, -7.668], [-6.196, -0.006, -7.176], [-1.567, 2.694, -7.177], [-4.666, 2.703, -7.198], [-3.108, 0.008, -7.2], [-9.312, -0.026, -7.144], [-7.746, 2.688, -7.136], [-0.002, 0.006, -7.149], [-9.314, -0.012, -5.257], [-6.204, 0.0, -5.28], [-7.754, 2.69, -5.254], [-3.109, 0.004, -5.294], [-4.66, 2.696, -5.294], [-0.004, -0.0, -5.26], [-1.561, 2.69, -5.279], [-0.005, 1.793, -4.673], [-7.757, -0.897, -4.668], [-9.317, 1.79, -4.676], [-4.654, -0.895, -4.68], [-6.203, 1.793, -4.675], [-1.559, 4.484, -4.679], [-3.11, 1.794, -4.683], [0.0, 1.793, -2.781], [-7.765, -0.897, -2.781], [-9.318, 1.793, -2.781], [-4.659, -0.897, -2.781], [-6.212, 1.793, -2.781], [-1.553, 4.483, -2.781], [-3.106, 1.793, -2.781], [-9.318, 0.0, -2.193], [-6.212, 0.0, -2.193], [-7.765, 2.69, -2.193], [-3.106, 0.0, -2.193], [-4.659, 2.69, -2.193], [0.0, 0.0, -2.193], [-1.553, 2.69, -2.193], [-9.318, 0.0, -0.294], [-6.212, 0.0, -0.294], [-7.765, 2.69, -0.294], [-3.106, 0.0, -0.294], [-4.659, 2.69, -0.294], [0.0, 0.0, -0.294], [-1.553, 2.69, -0.294], [0.0, 1.793, 0.294], [-7.765, -0.897, 0.294], [-9.318, 1.793, 0.294], [-4.659, -0.897, 0.294], [-6.212, 1.793, 0.294], [-1.553, 4.483, 0.294], [-3.106, 1.793, 0.294], [0.0, 1.793, 2.193], [-7.765, -0.897, 2.193], [-9.318, 1.793, 2.193], [-4.659, -0.897, 2.193], [-6.212, 1.793, 2.193], [-1.553, 4.483, 2.193], [-3.106, 1.793, 2.193], [-9.318, 0.0, 2.781], [-6.212, 0.0, 2.781], [-7.765, 2.69, 2.781], [-3.106, 0.0, 2.781], [-4.659, 2.69, 2.781], [0.0, 0.0, 2.781], [-1.553, 2.69, 2.781], [-9.322, 0.002, 4.68], [-6.217, 0.0, 4.682], [-7.773, 2.69, 4.674], [-3.106, -0.002, 4.679], [-4.666, 2.69, 4.676], [0.003, 0.001, 4.678], [-1.554, 2.689, 4.68], [0.001, 1.791, 5.28], [-7.775, -0.902, 5.275], [-9.318, 1.793, 5.285], [-4.663, -0.898, 5.269], [-6.225, 1.798, 5.27], [-1.546, 4.485, 5.268], [-3.112, 1.795, 5.26], [-3.122, 1.796, 7.154], [-6.235, 1.804, 7.166], [-0.004, 1.788, 7.182], [-9.318, 1.791, 7.189], [-7.78, -0.905, 7.168], [-1.539, 4.486, 7.166], [-4.662, -0.899, 7.172], [-4.68, 2.678, 7.748], [-1.566, 2.688, 7.741], [-7.778, 2.697, 7.814], [-3.094, 0.003, 7.732], [-6.236, 0.007, 7.736], [-10.86, 2.688, 7.788], [-9.318, -0.003, 7.791], [-4.699, 2.664, 9.661], [-1.601, 2.672, 9.626], [-7.798, 2.694, 9.734], [-10.839, 2.678, 9.718], [-3.067, -0.013, 9.625], [-6.231, -0.001, 9.606], [-9.321, -0.019, 9.684], [-4.67, -0.873, 10.122], [-1.544, 4.44, 10.291], [-7.747, -0.862, 10.384], [-9.304, 1.732, 10.406], [-0.026, 1.82, 10.27], [-6.264, 1.742, 10.376], [-3.118, 1.763, 10.28], [-4.437, 0.319, 12.354], [-4.468, 2.963, 12.206], [-0.596, 0.296, 12.412], [-0.49, 3.028, 12.49], [-7.466, 0.379, 12.669], [-7.3, 2.971, 12.674], [-2.502, 1.638, 13.628], [-5.525, 1.699, 14.407], [-9.383, -1.029, 13.724], [-9.532, 1.658, 13.792], [-5.692, -1.002, 14.218], [-2.627, 4.306, 13.687], [-7.75, 2.981, 15.488], [-3.606, 0.294, 15.82], [-0.617, 0.298, 15.236], [-7.696, 0.303, 15.606], [-0.689, 2.978, 15.327], [-3.613, 2.981, 15.85], [-1.732, 4.321, 17.387], [-5.69, -1.076, 17.077], [-9.746, -1.037, 16.893], [-1.801, 1.622, 17.476], [-5.707, 1.614, 17.255], [-9.674, 1.657, 16.942], [0.151, 2.985, 19.075], [-3.808, 3.009, 18.753], [-7.798, 2.997, 18.403], [0.155, 0.302, 19.072], [-3.82, 0.295, 18.754], [-7.804, 0.286, 18.432], [-1.884, 4.355, 20.355], [-5.895, -0.978, 19.995], [-8.82, -1.072, 20.598], [-1.925, 1.667, 20.34], [-5.907, 1.708, 20.08], [-8.817, 1.621, 20.552], [0.0, 3.01, 21.998], [-3.998, 3.038, 21.603], [-6.981, 3.017, 22.237], [0.0, 0.318, 22.0], [-3.99, 0.319, 21.61], [-6.969, 0.329, 22.228]]}}, {"contact_face": "(100)", "contact_strains_percent": [0.3, -6.0], "area_angstrom2": 41.8, "formula": "Al45Ir20N45Nb21", "electron_barrier_eV": 3.3, "hole_barrier_eV": 2.31, "interface_energy_J_per_m2": 2.73, "rough_electron_barrier_at_the_opposite_face_eV": 0.69, "k_mesh": [6, 4, 1], "largest_force_eV_per_angstrom": 0.237, "relaxation_settled": true, "thickest_mixed_layer_angstrom": 0.0, "contact_atoms": 41, "contact_atoms_over_3.6_angstrom_from_the_semiconductors": 29, "structure_from_the_learned_potential": {"lattice_angstrom": [[0.0, 5.38, 0.0], [-7.765, -2.69, 0.0], [0.795, -2.016, 38.009]], "species": ["Nb", "Nb", "Nb", "Nb", "Ir", "Ir", "Ir", "Ir", "Nb", "Nb", "Nb", "Nb", "Nb", "N", "N", "N", "N", "N", "Al", "Al", "Al", "Al", "Al", "N", "N", "N", "N", "N", "Al", "Al", "Al", "Al", "Al", "N", "N", "N", "N", "N", "Al", "Al", "Al", "Al", "Al", "N", "N", "N", "N", "N", "Al", "Al", "Al", "Al", "Al", "N", "N", "N", "N", "N", "Al", "Al", "Al", "Al", "Al", "N", "N", "N", "N", "N", "Al", "Al", "Al", "Al", "Al", "N", "N", "N", "N", "N", "Al", "Al", "Al", "Al", "Al", "N", "N", "N", "N", "N", "Al", "Al", "Al", "Al", "Al", "N", "N", "N", "N", "N", "Al", "Al", "Al", "Al", "Al", "Ir", "Ir", "Ir", "Ir", "Nb", "Nb", "Nb", "Nb", "Ir", "Ir", "Ir", "Ir", "Nb", "Nb", "Nb", "Nb", "Ir", "Ir", "Ir", "Ir", "Nb", "Nb", "Nb", "Nb", "Ir", "Ir", "Ir", "Ir"], "cartesian_positions_angstrom": [[-0.786, 3.671, -15.506], [-0.75, 0.981, -15.508], [-4.651, 0.977, -15.303], [-4.649, 3.646, -15.198], [-6.61, -0.339, -14.038], [-2.691, -0.337, -14.04], [-6.769, 2.322, -14.046], [-2.525, 2.326, -14.042], [-4.653, 0.869, -12.198], [-0.03, 3.508, -12.018], [-1.517, 0.821, -12.017], [-6.172, -1.839, -11.924], [-3.14, 3.544, -11.924], [-6.233, 0.008, -10.354], [-3.082, 0.008, -10.355], [-7.737, 2.676, -10.344], [-1.577, 2.676, -10.344], [-4.657, 2.674, -10.324], [-4.657, -0.869, -9.677], [-0.015, 1.788, -9.658], [-1.533, 4.478, -9.658], [-6.196, 1.771, -9.645], [-3.117, 1.771, -9.645], [-4.659, -0.892, -7.822], [-0.002, 1.792, -7.808], [-1.551, 4.482, -7.808], [-6.211, 1.792, -7.796], [-3.106, 1.791, -7.797], [-4.659, 2.693, -7.161], [-0.0, -0.001, -7.157], [-3.107, -0.002, -7.159], [-6.212, -0.002, -7.159], [-1.554, 2.689, -7.158], [-6.212, -0.002, -5.293], [-3.107, -0.002, -5.293], [-4.659, 2.692, -5.293], [-0.001, 0.0, -5.291], [-1.553, 2.69, -5.291], [-0.0, 1.793, -4.658], [-4.659, -0.897, -4.658], [-6.212, 1.793, -4.66], [-1.553, 4.483, -4.659], [-3.107, 1.793, -4.66], [0.0, 1.793, -2.781], [-4.659, -0.897, -2.781], [-6.212, 1.793, -2.781], [-1.553, 4.483, -2.781], [-3.106, 1.793, -2.781], [-6.212, 0.0, -2.193], [-3.106, 0.0, -2.193], [-4.659, 2.69, -2.193], [0.0, 0.0, -2.193], [-1.553, 2.69, -2.193], [-6.212, 0.0, -0.294], [-3.106, 0.0, -0.294], [-4.659, 2.69, -0.294], [0.0, 0.0, -0.294], [-1.553, 2.69, -0.294], [0.0, 1.793, 0.294], [-4.659, -0.897, 0.294], [-6.212, 1.793, 0.294], [-1.553, 4.483, 0.294], [-3.106, 1.793, 0.294], [0.0, 1.793, 2.193], [-4.659, -0.897, 2.193], [-6.212, 1.793, 2.193], [-1.553, 4.483, 2.193], [-3.106, 1.793, 2.193], [-6.212, 0.0, 2.781], [-3.106, 0.0, 2.781], [-4.659, 2.69, 2.781], [0.0, 0.0, 2.781], [-1.553, 2.69, 2.781], [-6.215, 0.002, 4.683], [-3.106, -0.002, 4.692], [-4.658, 2.687, 4.691], [0.0, 0.002, 4.699], [-1.549, 2.692, 4.683], [0.0, 1.8, 5.265], [-4.667, -0.895, 5.256], [-6.211, 1.789, 5.267], [-1.554, 4.478, 5.268], [-3.097, 1.795, 5.256], [-4.677, -0.894, 7.167], [-3.084, 1.796, 7.168], [0.0, 1.809, 7.187], [-6.205, 1.785, 7.188], [-1.556, 4.474, 7.19], [-3.123, 0.001, 7.714], [-4.639, 2.69, 7.713], [-7.762, -2.677, 7.72], [-6.216, -0.003, 7.769], [-1.548, 2.686, 7.771], [-3.158, -0.022, 9.611], [-7.762, -2.676, 9.611], [-4.605, 2.666, 9.611], [-6.232, -0.014, 9.748], [-1.533, 2.676, 9.755], [-1.559, 4.534, 10.165], [-6.203, 1.84, 10.169], [-4.644, -0.966, 10.292], [-3.122, 1.722, 10.302], [-7.762, -0.98, 10.459], [-1.876, 2.984, 12.241], [-5.85, 0.294, 12.25], [-1.884, 0.322, 12.374], [-5.847, 3.011, 12.375], [-3.888, 1.649, 13.578], [-3.838, -1.04, 13.581], [-7.746, -1.054, 13.656], [-7.748, 1.654, 13.702], [-1.937, 2.985, 15.119], [-5.788, 0.296, 15.122], [-5.793, 2.987, 15.227], [-1.926, 0.298, 15.23], [-7.739, -1.043, 16.672], [-3.861, 1.643, 16.619], [-7.744, 1.641, 16.664], [-3.858, -1.047, 16.614], [-5.774, 2.986, 18.13], [-1.944, 0.298, 18.128], [-5.769, 0.297, 18.103], [-1.951, 2.984, 18.104], [-7.738, -1.048, 19.58], [-3.857, 1.643, 19.639], [-7.742, 1.64, 19.573], [-3.857, -1.047, 19.608], [-5.756, 2.988, 21.083], [-1.963, 0.304, 21.073], [-5.749, 0.306, 21.072], [-1.959, 2.988, 21.083]]}, "structure_relaxed_in_r2scan": {"lattice_angstrom": [[0.0, 5.38, 0.0], [-7.765, -2.69, 0.0], [0.817, -1.995, 37.935]], "species": ["Nb", "Nb", "Nb", "Nb", "Ir", "Ir", "Ir", "Ir", "Nb", "Nb", "Nb", "Nb", "Nb", "N", "N", "N", "N", "N", "Al", "Al", "Al", "Al", "Al", "N", "N", "N", "N", "N", "Al", "Al", "Al", "Al", "Al", "N", "N", "N", "N", "N", "Al", "Al", "Al", "Al", "Al", "N", "N", "N", "N", "N", "Al", "Al", "Al", "Al", "Al", "N", "N", "N", "N", "N", "Al", "Al", "Al", "Al", "Al", "N", "N", "N", "N", "N", "Al", "Al", "Al", "Al", "Al", "N", "N", "N", "N", "N", "Al", "Al", "Al", "Al", "Al", "N", "N", "N", "N", "N", "Al", "Al", "Al", "Al", "Al", "N", "N", "N", "N", "N", "Al", "Al", "Al", "Al", "Al", "Ir", "Ir", "Ir", "Ir", "Nb", "Nb", "Nb", "Nb", "Ir", "Ir", "Ir", "Ir", "Nb", "Nb", "Nb", "Nb", "Ir", "Ir", "Ir", "Ir", "Nb", "Nb", "Nb", "Nb", "Ir", "Ir", "Ir", "Ir"], "cartesian_positions_angstrom": [[-0.815, 3.652, -15.464], [-0.794, 0.964, -15.474], [-4.687, 0.983, -15.271], [-4.694, 3.665, -15.183], [-6.672, -0.367, -13.984], [-2.688, -0.362, -13.991], [-6.737, 2.295, -14.047], [-2.659, 2.293, -14.068], [-4.669, 0.929, -12.311], [-0.03, 3.554, -11.946], [-1.521, 0.862, -11.957], [-6.221, -1.859, -11.915], [-3.097, 3.512, -11.928], [-6.259, -0.001, -10.246], [-3.064, 0.006, -10.249], [-7.749, 2.686, -10.262], [-1.572, 2.684, -10.269], [-4.658, 2.676, -10.301], [-4.658, -0.853, -9.703], [-0.019, 1.788, -9.622], [-1.541, 4.481, -9.627], [-6.19, 1.773, -9.652], [-3.128, 1.775, -9.649], [-4.66, -0.894, -7.796], [-0.01, 1.789, -7.75], [-1.547, 4.477, -7.754], [-6.21, 1.796, -7.767], [-3.111, 1.797, -7.766], [-4.661, 2.698, -7.172], [0.003, -0.005, -7.156], [-3.11, -0.001, -7.174], [-6.209, -0.001, -7.174], [-1.559, 2.686, -7.154], [-6.212, -0.001, -5.282], [-3.109, -0.001, -5.282], [-4.659, 2.694, -5.28], [0.001, -0.003, -5.271], [-1.556, 2.688, -5.27], [0.0, 1.792, -4.672], [-4.66, -0.895, -4.672], [-6.21, 1.792, -4.673], [-1.555, 4.483, -4.671], [-3.109, 1.792, -4.672], [0.0, 1.793, -2.781], [-4.659, -0.897, -2.781], [-6.212, 1.793, -2.781], [-1.553, 4.483, -2.781], [-3.106, 1.793, -2.781], [-6.212, 0.0, -2.193], [-3.106, 0.0, -2.193], [-4.659, 2.69, -2.193], [0.0, 0.0, -2.193], [-1.553, 2.69, -2.193], [-6.212, 0.0, -0.294], [-3.106, 0.0, -0.294], [-4.659, 2.69, -0.294], [0.0, 0.0, -0.294], [-1.553, 2.69, -0.294], [0.0, 1.793, 0.294], [-4.659, -0.897, 0.294], [-6.212, 1.793, 0.294], [-1.553, 4.483, 0.294], [-3.106, 1.793, 0.294], [0.0, 1.793, 2.193], [-4.659, -0.897, 2.193], [-6.212, 1.793, 2.193], [-1.553, 4.483, 2.193], [-3.106, 1.793, 2.193], [-6.212, 0.0, 2.781], [-3.106, 0.0, 2.781], [-4.659, 2.69, 2.781], [0.0, 0.0, 2.781], [-1.553, 2.69, 2.781], [-6.215, 0.002, 4.662], [-3.107, 0.0, 4.671], [-4.658, 2.69, 4.671], [0.0, 0.005, 4.679], [-1.55, 2.692, 4.662], [-0.0, 1.804, 5.283], [-4.669, -0.893, 5.272], [-6.21, 1.788, 5.277], [-1.555, 4.478, 5.278], [-3.096, 1.797, 5.272], [-4.685, -0.892, 7.155], [-3.079, 1.798, 7.155], [0.0, 1.812, 7.175], [-6.204, 1.786, 7.164], [-1.56, 4.476, 7.165], [-3.126, -0.002, 7.742], [-4.639, 2.687, 7.741], [-7.764, -2.681, 7.74], [-6.22, 0.005, 7.816], [-1.545, 2.695, 7.816], [-3.169, -0.032, 9.604], [-7.763, -2.688, 9.593], [-4.596, 2.658, 9.602], [-6.239, 0.001, 9.752], [-1.528, 2.693, 9.751], [-1.565, 4.563, 10.232], [-6.198, 1.871, 10.237], [-4.662, -0.974, 10.316], [-3.106, 1.716, 10.32], [-7.767, -0.99, 10.456], [-1.898, 3.03, 12.318], [-5.852, 0.342, 12.322], [-1.843, 0.376, 12.44], [-5.9, 3.074, 12.443], [-3.91, 1.681, 13.575], [-3.834, -1.006, 13.593], [-7.771, -1.003, 13.729], [-7.742, 1.701, 13.845], [-1.978, 3.024, 15.167], [-5.777, 0.333, 15.162], [-5.765, 3.032, 15.298], [-1.967, 0.338, 15.301], [-7.753, -1.011, 16.696], [-3.876, 1.687, 16.649], [-7.758, 1.679, 16.748], [-3.869, -0.995, 16.664], [-5.767, 3.042, 18.149], [-1.981, 0.34, 18.149], [-5.777, 0.349, 18.122], [-1.97, 3.026, 18.119], [-7.763, -1.0, 19.552], [-3.873, 1.692, 19.664], [-7.75, 1.693, 19.545], [-3.873, -0.999, 19.648], [-5.787, 3.033, 21.054], [-1.965, 0.35, 21.032], [-5.787, 0.347, 21.036], [-1.948, 3.031, 21.047]]}}], "notes_on_the_results": {"notes": ["the search could add or remove atoms at the chemical potentials given, as if from a reservoir, and the interface energy includes what that gained; had the two crystals been their only source, with pure elements left over, the same cells would give 2.19 J/m², or less if those elements reacted in turn", "in cell 1 the thin contact has sheared, changed its structure or lost its order, as most atoms in its middle have left its crystal's sites, and the interface energy includes what that gained"]}, "run_times": ["structure search with the learned potential PET-MAD, 4 runs (78 to 189 atoms): 463 to 981 s each on 16 vCPUs (AMD EPYC).", "r²SCAN relaxation in our DFT code, 3 runs (78 to 186 atoms): 383 to 745 s each on 16 vCPUs (AMD EPYC).", "r²SCAN single point in our DFT code (78 atoms): 152 s on 16 vCPUs (AMD EPYC).", "r²SCAN single point in our DFT code, 2 runs (131 to 186 atoms): 134 to 363 s each on 16 vCPUs (AMD EPYC)."]}